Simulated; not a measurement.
{"fragment": "CH2NN", "formula": "CH2N2", "face": "Pt(111)", "about": "Part of a network of reactions for the thermal atomic layer deposition of Pt on itself. The slab was cut from the crystal at rev-vdW-DF2's lattice (a = 3.954 Å), and is 6.8 Å thick, with its lowest 50% of atoms held. In rev-vdW-DF2's tests of this slab with Cl, CO and an adatom, a finer k-mesh than the energies' moved an energy of adsorption by up to 0.02 eV (1.5%), a wider cell (where the site was the same) by 0.03 eV (1.7%), and more held layers by 0.04 eV (2.7%), where the percentages are of those energies' mean size.", "method": "Plane-wave PAW DFT. rev-vdW-DF2 made the structures and vibrations, from starts that learned potentials proposed, and r²SCAN+rVV10, optB88-vdW and RPBE are single points on those structures. optB88-vdW is close kin to rev-vdW-DF2, so their agreement shows little, and RPBE has no dispersion, so it binds large fragments too weakly. A star marks what is adsorbed. Each fragment is alone in its cell on a clean face, where a film that grows is crowded and rough. Energies are electronic, with no zero-point energy unless they say so. The slab is Pt76, with its lowest 38 atoms held, in a cell of 1.29 nm² by 22.5 Å, with a dipole correction. Its k-mesh is 2×2 shifted for structures and 3×3 shifted for energies, which are extrapolated from a Gaussian smearing of 0.2 eV. Each energy had a search for lower electronic states. rev-vdW-DF2's also tested for a magnet, and the other methods have spin only where it found one. Free molecules and solids were relaxed in rev-vdW-DF2 too, in cells and meshes of their own, and each method has one cutoff for them and the slab. Atoms count as bonded within 1.22 times the sum of their covalent radii plus 0.1 Å, and hollows of different stacking aren't told apart. Wavenumbers are with the slab held still, so by the reduced mass the stretch of a bond to one of its atoms is too low, by up to about half where that atom is much the lighter.", "search": "The learned potential PET-MAD relaxed 112 starts, which were made by docking it at random sites. It then tried 64 changes to the lowest. Another learned potential relaxed 144 more starts. DFT relaxed 4 of the proposed structures.", "known_errors": ["Against 9 binding energies of H, O and small molecules on Ru, Rh and Ir, derived from measurements, the mean absolute error was 0.33 eV (29% of the mean size) in rev-vdW-DF2, 0.49 (43%) in r²SCAN+rVV10, 0.33 (29%) in optB88-vdW and 0.29 (25%) in RPBE. In rev-vdW-DF2, all of them were too strong. RPBE's error is mostly that of NH₃ and two alkanes, which it binds too weakly or not at all. In rev-vdW-DF2, 7 differences between them of over 0.2 eV (0.61 on average) were 25% off, and 100% had the right sign. So rev-vdW-DF2 missed our pass mark (0.2 eV and 25%, with differences under 50% off and 85% right in sign). Trends between faces are barely tested. No measured case had a halogen, a precursor or a large ligand, or was on Mo or a compound.", "A random 75 early fragments were searched again, about three times as hard and from another seed. In rev-vdW-DF2 that found a state over 0.1 eV lower (3% of a mean formation energy) in 6 of them, by at most 0.8 eV. The larger ones among them had had about 50 to 65 starts on PET-MAD, where later ones have 112."], "first_starts_that_became_something_else_on_PET-MAD": {"cyclo[CH2NN]*": 1}, "formation_energy_eV": {"reaction": "CH4(g) + 2 NH3(g) → CH2NN* + 4 H2(g)", "rev-vdW-DF2": 2.97, "r²SCAN+rVV10": 3.23, "optB88-vdW": 2.89, "RPBE": 3.91, "range": "1.02 eV, 31% of their mean size (0.34 eV without RPBE)", "signs": "agree"}, "in_rev-vdW-DF2": {"bonded": "C to 1 Pt; N to 1 Pt", "bonds_to_the_slab_Å": {"C1–Pt(s)": [2.07], "N5–Pt(s)": [2.04]}, "own_bonds_Å": {"C1–H2": 1.1, "C1–H3": 1.1, "C1–N4": 1.45, "N4–N5": 1.18}, "bader_charge_e": -0.02, "bader_charges_e": {"C1": 0.23, "H2": 0.08, "H3": 0.08, "N4": -0.32, "N5": -0.1}, "work_function_eV": {"clean": 5.95, "with_it": 5.54}, "d_band_centre_of_the_bonded_atoms_when_clean_eV": -2.18, "largest_move_of_a_slab_atom_Å": 0.17, "wavenumbers_cm-1": "95 108 159 321 332 466 566 677 790 1099 1120 1355 1766 2954 3006", "poses_and_their_eV_above_it_on_the_structures_mesh": [["C to 1 Pt; N to 1 Pt", 0.0], ["C to 1 Pt; N to 1 Pt; N to 2 Pt", 0.25], ["C to 1 Pt; N to 1 Pt; N to 2 Pt", 0.4]], "structure_Å": "C1 0.00 0.00 2.22; H2 -0.80 -0.62 2.65; H3 -0.07 1.01 2.65; N4 1.26 -0.56 2.69; N5 2.22 -0.97 2.16; Pt(s) -0.13 0.05 0.16; Pt(s) 2.47 -1.07 0.14"}, "run_times": ["a search for a fragment's poses with the learned potential PET-MAD (81 atoms): 677 s on 16 vCPUs (Intel Xeon).", "relaxations with a learned potential, and not DFT (81 atoms): 14 s on one shared H100.", "rev-vdW-DF2 relaxation of a slab, 5 runs (76 to 81 atoms): 85 to 162 s each on 16 vCPUs (AMD EPYC, Intel Xeon).", "rev-vdW-DF2 single point on a slab, with a search for lower electronic states, 3 runs (76 to 81 atoms): 46 to 1,347 s each on 16 vCPUs (AMD EPYC, Intel Xeon).", "r²SCAN+rVV10 single point on a slab, with a search for lower electronic states, 2 runs (76 to 81 atoms): 208 to 286 s each on 16 vCPUs (AMD EPYC, Intel Xeon).", "optB88-vdW single point on a slab, with a search for lower electronic states, 2 runs (76 to 81 atoms): 71 to 171 s each on 16 vCPUs (AMD EPYC, Intel Xeon).", "RPBE single point on a slab, with a search for lower electronic states, 2 runs (76 to 81 atoms): 64 to 78 s each on 16 vCPUs (AMD EPYC).", "rev-vdW-DF2 force constants of an adsorbate by finite differences in the DFT code (81 atoms): 1,997 s on 16 vCPUs (Intel Xeon)."]}